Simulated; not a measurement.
{"formula": "AlSb", "space_group": "F-43m", "property": "the electronic and static permittivities, Born charges and optical vibrations at Γ", "method": {"name": "the dielectric response, starting from the crystal as relaxed in BLYP", "program": "our DFT code", "run_in": "BLYP", "as_run": ["Our DFT code calculated the response to a field and the vibrations at Γ by perturbation theory in BLYP, for the relaxed crystal. The k-mesh may be coarse for the vibrations. It wasn't refined further, since a small error in their forces would change the static permittivity by under 4%."], "by_quantity": ["birefringence: BLYP, of the electrons alone, at long wavelengths; in size", "refractive index: BLYP, of the electrons alone, at long wavelengths"], "in_general": "Perturbation theory gives the electronic permittivity and, except in most magnets, the Born charges. Where it can't take the ground state's functional, another stands in. Harmonic vibrations give the ions' part. Against measurements, r²SCAN's electronic permittivity was typically 5% off (HSE06's 2%), at worst 31% high or 66% low, and the top frequency 3%. Across 120 crystals, r²SCAN's static permittivity was typically 4% off below 20, and 21% above. Our DFT code gives the electrons' response and force constants. A repeat uses VASP. Our own scripts take slopes where runs give only forces or Berry phases, impose symmetry and sum rules, find the modes, and apply Gonze and Lee's formulas.", "caveats": ["In our tests r²SCAN's ε∞ was 7% above measurement in GaAs, but 29% in Cu₂O, whose band edge has d states."]}, "notes": ["Our DFT code calculated the response to a field and the vibrations at Γ by perturbation theory in BLYP, for the relaxed crystal. The k-mesh may be coarse for the vibrations. It wasn't refined further, since a small error in their forces would change the static permittivity by under 4%."], "caution": "Some of these results are doubtful; see the notes after them.", "structure": {"cell": {"a": 6.315}, "sites": [["Al", "4a", 0, 0, 0], ["Sb", "4c", 0.25, 0.25, 0.25]], "relaxed_in": "BLYP", "starting_structure": "a measured one from the Crystallography Open Database"}, "values": {"electronic_permittivity": 12.32, "static_permittivity": 13.9, "refractive_index": 3.509, "birefringence": 0, "lowest_optical_vibration_at_Γ_in_cm⁻¹": 290, "highest_vibration_at_Γ_without_the_longitudinal_shift_in_cm⁻¹": 290, "highest_vibration_at_Γ_with_the_longitudinal_shift_in_cm⁻¹": 308}, "notes_on_the_results": {"notes": ["Electronic permittivity ε∞, with the ions held: 12.32. Well below the gap and above the vibrations, the mean gives a refractive index of 3.509. In BLYP, whose gaps are usually too narrow, the least direct gap is only 0.88 eV, so the index and the figures that follow from it may be too large. In our tests r²SCAN's ε∞ was 7% above measurement in GaAs, but 29% in Cu₂O, whose band edge has d states.", "Born charges in e, as means over directions: Al +1.95, Sb −1.95.", "Static permittivity, with the ions free and the cell held: 13.9. The ions' part comes from the vibration at 290 cm⁻¹, whose kinetic energy is 82% Al and 18% Sb.", "Optical vibrations at Γ, without the longitudinal shift, in cm⁻¹: 290* (×3). Those marked * are infrared-active. With the field that a long polar wave brings, the highest frequency in any direction is 308 cm⁻¹."], "on_the_method": {"caveats": ["In BLYP, whose gaps are usually too narrow, the least direct gap is only 0.88 eV, so the index and the figures that follow from it may be too large."]}}, "run_times": {"this_calculation": ["Our DFT code, BLYP DFPT Γ-point phonons, permittivity and Born charges with their ground state (2 atoms, 7×7×7 k-mesh, 10×10×10 non-uniform k-mesh for the field's response in a reduced basis): 17 s on 4 vCPUs (Intel Xeon)."]}}